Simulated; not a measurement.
{"formula": "FeAu3O6", "space_group": "C2/m", "property": "Bader charges", "method": {"name": "r²SCAN+U (U = 2.5 eV on Fe), with Bader's analysis of the density", "program": "our DFT code", "known_error": "In our tests on over 100 crystals, our DFT code's and VASP's mean charges of an element differed by 0.01 e in the median, and by about 0.3 e at most, in perchlorates, where our DFT code's match a calculation with all the electrons."}, "notes": ["A Bader charge is not an oxidation state: in a salt it's usually smaller, and in an alloy it also counts how the atoms share the space.", "Our own script averages the atoms' charges, and gives any maximum of the density on a bond between two like atoms of a non-metal or metalloid to those atoms.", "The values leave out spin–orbit coupling.", "The remaining notes are on the crystal's structure and ground state.", "In our tests on oxides, the gap in r²SCAN with a U missed measured ones by 0.5 eV on average, and was about as often too wide as too narrow.", "r²SCAN+U can choose the wrong magnetic order, or give one to a crystal that really has none."], "values": {"mean_charges_e": {"Fe": 1.98, "Au": 1.22, "O": -0.94}, "mean_basin_volumes_Å3": {"Fe": 7.7, "Au": 17.7, "O": 11.5}}, "structure": {"cell": {"a": 9.36, "b": 6.309, "c": 4.382, "beta": 90.78}, "sites": [["Fe", "2a", 0, 0, 0], ["Au", "2b", 0, 0.5, 0], ["Au", "4f", 0.25, 0.25, 0.5], ["O", "4i", 0.1721, 0, 0.7172], ["O", "8j", 0.0837, 0.2486, 0.217]], "relaxed_in": "r²SCAN+U (U = 2.5 eV on Fe)", "starting_structure": "a guess, made by putting other elements into another crystal's structure, and relaxing or resizing it with learned potentials"}, "ground_state": {"method": "r²SCAN+U", "program": "our DFT code", "energy_above_hull_meV_per_atom": 0, "magnetic_order": "antiferromagnetic"}, "run_times": {"this_property": ["Our DFT code, r²SCAN+U single point with Bader charges (20 atoms, 144 k-points, spin-polarised): 26 s on 16 vCPUs (AMD EPYC)."]}}